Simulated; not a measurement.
{"formula": "La3NiGe3", "space_group": "C2/m", "property": "Bader charges", "method": {"name": "r²SCAN, with Bader's analysis of the density", "program": "our DFT code", "known_error": "In our tests on over 100 crystals, our DFT code's and VASP's mean charges of an element differed by 0.01 e in the median, and by about 0.3 e at most, in perchlorates, where our DFT code's match a calculation with all the electrons."}, "notes": ["Sites are numbered by element in the order of the structure's list, and are given only where an element's atoms differ by 0.05 e or more.", "A Bader charge is not an oxidation state: in a salt it's usually smaller, and in an alloy it also counts how the atoms share the space.", "Our own script averages the atoms' charges, and gives any maximum of the density on a bond between two like atoms of a non-metal or metalloid to those atoms.", "Electrons between the atoms, as in an electride, count as an atom's unless the density has a maximum there.", "The remaining notes are on the crystal's structure and ground state.", "r²SCAN can give a metal moments that are too large, or that the real one lacks, and can choose the wrong order."], "caution": "The crystal's structure or ground state is in some doubt; see the notes after the results.", "structure": {"cell": {"a": 11.362, "b": 4.372, "c": 14.528, "beta": 110.47}, "sites": [["La", "4i", 0.031, 0, 0.3897], ["La", "4i", 0.1052, 0, 0.9205], ["La", "4i", 0.2487, 0, 0.2346], ["Ni", "4i", 0.2621, 0, 0.6081], ["Ge", "4i", 0.3287, 0, 0.4587], ["Ge", "4i", 0.3935, 0, 0.9232], ["Ge", "4i", 0.4514, 0, 0.7603]], "relaxed_in": "r²SCAN", "starting_structure": "a calculated one from the Alexandria database"}, "values": {"mean_charges_e": {"La": 1.31, "Ni": -0.59, "Ge": -1.11}, "charges_of_unlike_sites_e": {"La1": 1.39, "La2": 1.23, "La3": 1.3, "Ge1": -0.81, "Ge2": -1.25, "Ge3": -1.27}, "mean_basin_volumes_Å3": {"La": 24.6, "Ni": 17.2, "Ge": 26.1}}, "ground_state": {"method": "r²SCAN", "program": "our DFT code", "energy_above_hull_meV_per_atom": 55, "magnetic_order": "ferromagnetic", "kind_of_order_is_decided_in_this_method": false}, "notes_on_the_results": {"notes": ["The remaining notes are on the crystal's structure and ground state.", "The magnetic order is undecided, since the lowest states are too close to rank with confidence."]}, "run_times": {"this_property": ["Our DFT code, r²SCAN single point with Bader charges (14 atoms, 384 k-points, spin-polarised): 2.5 min on 16 vCPUs (AMD EPYC)."]}}